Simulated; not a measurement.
{"formula": "PbCrO(BO3)", "space_group": "Pnma", "property": "lattice thermal conductivity", "of": {"temperature_K": 600}, "method": {"name": "the phonons' Boltzmann equation with three-phonon, four-phonon and isotope scattering but none by spins, and wave-like tunnelling between branches, on forces from r²SCAN+U", "program": "The DFT code, phono3py 4.13 and FourPhonon 1.3, with our own scripts for the force constants", "known_error": "In our test of r²SCAN near 300 K on 44 crystals that are bonded in three dimensions, it lay typically 13% above single crystals' measured values and 50% above polycrystals', and one in ten was off by a factor of 2. None of those was a metal or a magnet, or held hydrogen."}, "notes": ["The conductivity is a mean over directions, for the perfect lattice as it is at 0 K, whether or not that survives to this temperature.", "The force constants were fitted to the forces in 50 randomly displaced supercells, with Born charges found by perturbation theory with PBEsol+U, on the crystal as relaxed in that, with a U of 2.8 eV on Cr.", "The forces are those of the antiferromagnetic state that was calculated, at 0 K. Heat that the spins carry is left out, and so is their scattering of phonons. That scattering would lower the lattice's part, above all where the spins are disordered. In our test at 300 K, MnF₂, MnO and MnTe, and NiO and Fe₂O₃ with a U, came out at 0.7 to 1.4 times their measured conductivities, but Cr₂O₃ at 3.4 times.", "The strongest bonds set the cubic forces' share, which says little of a loosely held atom.", "The carriers' medians are weighted by the heat that each mode carries, and that of the free path needn't be the product of the other two. These medians follow whichever modes still carry the heat, so more scattering can raise them.", "The carriers' speed along a direction is only its part that way, and the figures that name no direction are of the mean.", "Branches are counted from the lowest at each wavevector.", "The phonons' mesh has 175 wavevectors, and a listed mode's share of the heat is that of all its equivalent wavevectors together. The modes nearest Γ also stand for the longer waves that the mesh misses, so their shares, and those of the lowest frequencies, depend on the mesh.", "Tunnelling between branches is in the conductivity, and is left out of the shares of the heat and of the medians.", "The heat capacity and the diffusivity too are the vibrations' alone.", "Wavevectors q are in the reciprocal axes of the conventional cell.", "The vibrations are calculated without spin–orbit coupling, which can shift them with such heavy atoms.", "The remaining notes are on the crystal's structure and ground state.", "In our tests on oxides, the gap in r²SCAN with a U missed measured ones by 0.5 eV on average, and was about as often too wide as too narrow.", "With spin–orbit coupling a gap in r²SCAN+U is usually too narrow, so it needn't be nearer the real one than the gap without.", "r²SCAN+U can choose the wrong magnetic order, or give one to a crystal that really has none."], "structure": {"cell": {"a": 7.079, "b": 5.974, "c": 8.087}, "sites": [["Pb", "4c", 0.0698, 0.25, 0.3654], ["Cr", "4a", 0, 0, 0], ["B", "4c", 0.276, 0.25, 0.7652], ["O", "4c", 0.1688, 0.25, 0.9084], ["O", "4c", 0.3973, 0.25, 0.3772], ["O", "8d", 0.1695, 0.5501, 0.195]], "relaxed_in": "r²SCAN+U (U = 1 eV on Cr)", "starting_structure": "a measured one from the Crystallography Open Database"}, "values": {"conductivity_W_per_m_K": 3.4, "conductivity_by_axis_W_per_m_K": {"a": 2.3, "b": 4.7, "c": 3.3}, "isotopically_pure_conductivity_W_per_m_K": 3.4, "conductivity_in_100_nm_grains_W_per_m_K": 2.5, "conductivity_by_axis_within_one_100_nm_grain_W_per_m_K": {"a": 1.7, "b": 3.4, "c": 2.3}, "frequency_below_which_heat_is_carried_in_100_nm_grains_cm-1": {"50%": 54, "90%": 326}, "percent_of_heat_by_the_lowest_three_branches_in_100_nm_grains": 59, "lattice_thermal_diffusivity_mm2_per_s": 1.1, "isochoric_heat_capacity_MJ_per_m3_K": 2.96, "heat_carriers": {"median_free_path_nm": 35, "median_speed_km_per_s": 2.4, "median_lifetime_ps": 15, "percent_of_heat_capacity_that_carries_half_the_heat": 0.59}, "heat_carriers_along_the_best_direction": {"median_speed_km_per_s": 2.1, "median_lifetime_ps": 15, "percent_of_heat_capacity_that_carries_half_the_heat": 0.31}, "heat_carriers_along_the_worst_direction": {"median_speed_km_per_s": 1.5, "median_lifetime_ps": 13, "percent_of_heat_capacity_that_carries_half_the_heat": 0.27}, "frequency_below_which_heat_is_carried_cm-1": {"50%": 42, "90%": 253}, "percent_of_heat_by_frequency_cm-1": {"0 to 50": 57, "50 to 100": 22, "100 to 150": 5, "150 to 200": 4, "200 to 250": 2, "250 to 300": 2, "300 to 350": 2, "350 to 400": 2, "over 400": 4}, "percent_of_heat_by_branch": {"1": 30, "2": 23, "3": 18, "4": 1, "5": 1, "6": 1, "7 to 84": 26}, "modes_that_carry_the_most_heat": [{"branch": 3, "at": "q = (0, 0, 1/5)", "equivalent_wavevectors": 2, "frequency_cm-1": 37, "speed_km_per_s": 4.1, "lifetime_ps": 34, "percent_of_heat": 4.6}, {"branch": 3, "at": "q = (0, 1/7, 0)", "equivalent_wavevectors": 2, "frequency_cm-1": 42, "speed_km_per_s": 4.1, "lifetime_ps": 33, "percent_of_heat": 4.4}, {"branch": 1, "at": "q = (1/5, 1/7, 1/5)", "equivalent_wavevectors": 8, "frequency_cm-1": 31, "speed_km_per_s": 2.8, "lifetime_ps": 19, "percent_of_heat": 3.9}, {"branch": 1, "at": "q = (0, 1/7, 1/5)", "equivalent_wavevectors": 4, "frequency_cm-1": 31, "speed_km_per_s": 2.4, "lifetime_ps": 47, "percent_of_heat": 3.9}, {"branch": 2, "at": "q = (0, 1/7, 0)", "equivalent_wavevectors": 2, "frequency_cm-1": 31, "speed_km_per_s": 3.6, "lifetime_ps": 35, "percent_of_heat": 3.5}, {"branch": 3, "at": "q = (0, 1/7, 1/5)", "equivalent_wavevectors": 4, "frequency_cm-1": 57, "speed_km_per_s": 3.3, "lifetime_ps": 17, "percent_of_heat": 2.5}, {"branch": 2, "at": "q = (1/5, 0, 0)", "equivalent_wavevectors": 2, "frequency_cm-1": 31, "speed_km_per_s": 3.0, "lifetime_ps": 30, "percent_of_heat": 2.5}, {"branch": 1, "at": "q = (1/5, 0, 0)", "equivalent_wavevectors": 2, "frequency_cm-1": 28, "speed_km_per_s": 2.6, "lifetime_ps": 39, "percent_of_heat": 2.5}], "heat_capacity_weighted_anharmonic_linewidth_percent_of_frequency": 2.6, "cubic_forces_at_classical_thermal_displacements_percent_of_harmonic": 18, "four_phonon_percent_of_heat_carrying_phonons_scattering": 11, "tunnelling_percent_of_conductivity": 12}, "ground_state": {"method": "r²SCAN+U", "program": "dft", "energy_above_hull_meV_per_atom": 0, "magnetic_order": "antiferromagnetic"}, "notes_on_the_results": {"notes": ["The conductivity would be 12% higher without four-phonon scattering, and unchanged in the relaxation-time approximation.", "Our own correction for the longest sound waves, which phono3py's mesh samples poorly, gives 16% of the conductivity.", "The grains' walls are taken to scatter every phonon. The conductivity in grains includes 0.40 W/(m K) of tunnelling, which was calculated again with the walls' scattering added to the modes' widths. The values by axis within one grain include tunnelling.", "Tunnelling isn't calculated again for the mean values without four-phonon scattering and with one isotope of each element, but is held at 0.40 W/(m K).", "By the fitted force constants, the lowest optical mode at Γ is 58 cm⁻¹, moving the atoms mostly along b, with 97% of its kinetic energy on Pb; and the lowest mode of the waves that double the cell, at q = (1/2, 0, 1/2), is 40 cm⁻¹, with 64% of its kinetic energy on Pb, 17% on Cr and 17% on O. A mode can be low because its atoms are heavy, so these shares needn't show which atom is held most loosely.", "A separate calculation of its harmonic spectrum, by frozen waves, found no imaginary mode at its own wavevectors."]}, "run_times": {"this_property": ["Drawing of randomly displaced supercells: 2 s on 4 vCPUs (AMD EPYC).", "r²SCAN+U single point, 54 runs (spin-polarised): from 15 s (84 atoms, 4 k-points) to 90 s (140 atoms, 2×2×2 k-mesh) on 16 vCPUs (AMD EPYC), summing to 32 min.", "PBEsol+U single point (28 atoms, 36 k-points, spin-polarised): 23 s on 4 vCPUs (AMD EPYC).", "PBEsol+U single point (28 atoms, 120 k-points, spin-polarised): 18 s on 16 vCPUs (AMD EPYC).", "PBEsol+U relaxation (28 atoms, 36 k-points, spin-polarised, 7 steps): 17 s on 16 vCPUs (AMD EPYC).", "PBEsol+U single point with band energies, 3 runs (28 atoms, 120 k-points, spin-polarised): from 18 s (bands at 9 k-points) to 28 s (bands at 75 k-points) on 16 vCPUs (AMD EPYC), summing to 71 s.", "PBEsol+U DFPT permittivity and Born charges with their ground state (28 atoms, 48 k-points, further k-points of its own for the field's response, spin-polarised): 69 s on 16 vCPUs (AMD EPYC).", "phono3py and FourPhonon, phonon Boltzmann transport with three-phonon scattering and randomly sampled four-phonon processes, after a fit of force constants to given forces (28 atoms, 175 three-phonon q-points): 4.7 min on 16 vCPUs (AMD EPYC).", "Together these used 10 vCPU-hours."]}}